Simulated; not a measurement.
{"formula": "BaSn3Sb4", "space_group": "Pnma", "property": "relaxed structure and formation energy", "method": {"name": "r²SCAN+rVV10", "program": "dft"}, "notes": ["A learned potential took the relaxation's first steps, and DFT finished it. No distortion of lower symmetry was looked for, except any that an order of spins or orbitals brings, so the crystal may be unstable against one.", "The values with spin–orbit coupling rest on a further run, with no atom moved. All the others leave it out.", "The hull is built from a list of measured and predicted phases of these elements, in the same method. Most of those were relaxed by a learned potential and then loosely by DFT, which in a few left the potential's cell as it was.", "A label such as Sn1 counts that element's sites, in the structure's order.", "The formation energy is relative to bcc Ba, grey Sn and rhombohedral Sb.", "Our list of phases has no other structure of this formula, so none was compared."], "caution": "Some of these results are doubtful; see the notes after them.", "structure": {"cell": {"a": 10.264, "b": 4.403, "c": 23.889}, "sites": [["Ba", "4c", 0.0555, 0.25, 0.1314], ["Sn", "4c", 0.2695, 0.25, 0.2509], ["Sn", "4c", 0.3488, 0.25, 0.0112], ["Sn", "4c", 0.4654, 0.25, 0.8491], ["Sb", "4c", 0.0452, 0.25, 0.764], ["Sb", "4c", 0.0721, 0.25, 0.9738], ["Sb", "4c", 0.199, 0.25, 0.59], ["Sb", "4c", 0.2014, 0.25, 0.3705]], "relaxed_in": "r²SCAN+rVV10", "before_relaxation": {"source": "a guess, made by putting other elements into another crystal's structure, and relaxing or resizing it with learned potentials", "space_group": "Pnma", "cell": {"a": 10.342, "b": 4.42, "c": 24.114}, "sites": [["Ba", "4c", 0.0573, 0.25, 0.1327], ["Sn", "4c", 0.2717, 0.25, 0.2513], ["Sn", "4c", 0.3445, 0.25, 0.0098], ["Sn", "4c", 0.4652, 0.25, 0.8505], ["Sb", "4c", 0.0432, 0.25, 0.7622], ["Sb", "4c", 0.0693, 0.25, 0.9736], ["Sb", "4c", 0.1975, 0.25, 0.5886], ["Sb", "4c", 0.2036, 0.25, 0.37]]}}, "values": {"formation_energy_eV_per_atom": -0.374, "energy_above_hull_meV_per_atom": 0, "cohesive_energy_eV_per_atom": 3.35, "band_gap_eV": 0.0, "states_at_fermi_level_per_eV_per_atom": 0.03, "unenhanced_sommerfeld_coefficient_mJ_per_K2_per_mol_of_atoms": 0.07, "density_g_per_cm3": 6.03, "volume_Å3_per_atom": 33.74, "magnetic_order": "none", "formation_energy_with_spin_orbit_eV_per_atom": -0.373, "band_gap_with_spin_orbit_eV": 0.0, "states_at_fermi_level_with_spin_orbit_per_eV_per_atom": 0.03, "dimensions_of_bonding": 3, "is_polar": false, "nearest_neighbours_Å": {"Sn–Sb": 2.81, "Sb–Sb": 2.93, "Ba–Sb": 3.49}, "neighbours": {"Ba": "8 Sb at 3.49 to 3.77 Å and 1 Sn at 3.60 Å [2 more Sn at 4.07 to 4.16 Å]", "Sn1": "3 Sb (2 at 2.93 and 1 at 2.94 Å) and 1 Ba at 3.60 Å [1 more Ba at 4.07 Å]", "Sn2": "3 Sb (2 at 2.94 and 1 at 2.98 Å) [trigonal pyramid]", "Sn3": "4 Sb (1 at 2.81, 1 at 2.82 and 2 at 2.84 Å) [tetrahedron, angles 102 to 115°]", "Sb1 and Sb3": "3 Sn at 2.81 to 2.94 Å and 2 Ba at 3.49 Å", "Sb2": "2 Sb at 2.93 Å, 1 Sn at 2.98 Å and 3 Ba (2 at 3.59 and 1 at 3.77 Å)", "Sb4": "3 Sn (2 at 2.84 and 1 at 2.94 Å) and 1 Ba at 3.63 Å"}, "shortest_distances_of_other_pairs_Å": {"Sn–Sn": 3.84}, "lowest_mixture_of_other_formulas": [{"formula": "Ba2Sn3Sb6", "space_group": "Pnma", "share_of_atoms": 0.688, "formation_energy_eV_per_atom": -0.525, "structure_is_from": "the Materials Project"}, {"formula": "SnSb", "space_group": "C2/m", "share_of_atoms": 0.25, "formation_energy_eV_per_atom": -0.014, "structure_is_by_analogy": true}, {"formula": "Sn", "share_of_atoms": 0.062}], "energy_above_that_mixture_meV_per_atom": -10}, "notes_on_the_results": {"notes": ["The states at the Fermi level are averaged over about 0.1 eV. Its bands overlap so little that this average may be what gives it most of them, so they and the Sommerfeld coefficient are only rough.", "The relaxed crystal is itself among the listed phases, one built by analogy with a form of SrSn₃Sb₄.", "No moments survive from a start with parallel spins.", "It has no gap, as the valence and conduction bands overlap, by at least 0.14 eV.", "With spin–orbit coupling it has no gap, as the valence and conduction bands overlap by at least 0.15 eV. Without it there is none, as they overlap by at least 0.14 eV. The two overlaps come from different k-points, so a change in them needn't all be the coupling's.", "Its bands, in r²SCAN+rVV10, touch or overlap only slightly, and that functional can close a real gap."], "on_the_method": {"known_error": "On compounds with a large volume per atom in our tests, it missed measured formation enthalpies by 0.06 eV per atom and volumes by 1.7% on average. Its competing phases and elements may have used any of our builds. Put on one zero, their energies agreed within 0.13 meV per atom in nine of ten, but about one magnetic run in fifty ended in another state."}}, "run_times": {"relaxation_and_ground_state": ["The learned potential PET-MAD, first guess at the structure, which DFT may not use (32 atoms): 10 s on 4 vCPUs (Intel Xeon).", "r²SCAN+rVV10 single point, 4 runs (32 atoms): from 17 s (36 k-points, spin-polarised, light settings) to 95 s (96 k-points) on 16 vCPUs, summing to 2.5 min.", "r²SCAN+rVV10 relaxation (32 atoms, 42 k-points, 6 steps): 55 s on 16 vCPUs (Intel Xeon).", "r²SCAN+rVV10 single point with band energies, 2 runs (32 atoms, 42 k-points): 71 s (bands at 16 k-points) and 2.4 min (bands at 65 k-points) on 16 vCPUs (Intel Xeon).", "r²SCAN+rVV10 single point with density of states (32 atoms, 24 k-points, 192-point k-mesh for the density of states): 36 s on 16 vCPUs (Intel Xeon).", "r²SCAN+rVV10+SOC single point with density of states (32 atoms, 24 k-points, 192-point k-mesh for the density of states): 3.6 min on 16 vCPUs (Intel Xeon).", "r²SCAN+rVV10+SOC single point with band energies (32 atoms, 24 k-points, bands at 12 k-points): 51 s on 16 vCPUs (AMD EPYC).", "Together these used 3.2 vCPU-hours."]}}